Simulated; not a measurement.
{"formula": "FePt6Cu5", "space_group": "Immm", "property": "magnetic moments under pressure", "method": {"name": "r²SCAN, from cells of slightly less and more volume with the shape and atoms relaxed, at 0 K", "program": "dft", "known_error": "In our tests of r²SCAN on three strongly magnetic metals, the net moment's fall with pressure was within 12% of the measured one in two of them, but three times too small in YFe₂, and in 29 crystals whose d ln m/d ln V was 1 or more, another meta-GGA found no magnetic order in half, and typically differed by a factor of two in the rest."}, "notes": ["The values leave out spin–orbit coupling.", "The remaining notes are on the crystal's structure and ground state.", "r²SCAN puts the magnetic metals Cr, Fe and Co too low in energy beside many of their compounds, so one that has been made can seem unstable, most of all where that element is among its competing phases.", "r²SCAN can give a metal moments that are too large, or that the real one lacks, and can choose the wrong order."], "values": {"log_moment_slope_with_log_volume": 0.12, "hydrostatic_bulk_modulus_GPa": 215}, "structure": {"cell": {"a": 3.906, "b": 7.112, "c": 11.709}, "sites": [["Fe", "2a", 0, 0, 0], ["Pt", "4h", 0, 0.2537, 0.5], ["Pt", "8l", 0, 0.248, 0.1664], ["Cu", "2d", 0.5, 0, 0.5], ["Cu", "4i", 0, 0, 0.3342], ["Cu", "4j", 0.5, 0, 0.1688]], "relaxed_in": "r²SCAN", "starting_structure": "a calculated one from the Alexandria database"}, "ground_state": {"method": "r²SCAN", "program": "dft", "energy_above_hull_meV_per_atom": 9, "magnetic_order": "ferromagnetic"}, "notes_on_the_results": {"notes": ["With 2% less and more volume (steps of 0.02 in ln V), and the shape and atoms relaxed, in the same magnetic order, the pressure changes by +4.52 and −4.07 GPa, which is a bulk modulus of 215 GPa. Each 1% of volume changes a by 0.27%, b by 0.47% and c by 0.26%.", "The integral of the spin density's size, which is 0.43 μB per atom, changes by −0.27% when squeezed and by +0.23% when stretched, so d ln m/d ln V is 0.12. The net moment changes by −0.007 and +0.004 μB per formula unit."]}, "run_times": {"this_property": ["r²SCAN relaxation in a fixed cell, 6 runs (12 atoms, 540 k-points, spin-polarised): from 25 s (2 steps) to 75 s (4 steps) on 16 vCPUs (Intel Xeon), summing to 4.4 min."]}}